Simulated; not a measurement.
{"title": "Selective deposition: MoCl₅ [molybdenum pentachloride] on a layer of the inhibitor thiophene on bare Mo(110)", "layer": {"each_molecule_binds_by": "thiophene → C₄H₄S*", "molecules_in_the_full_cell": 4, "molecules_per_nm2": 2.6, "note": "The layer is taken as given here, whether or not it would form and last at a process's temperature."}, "notation": "A star marks what is bound to the surface, and an inhibitor's group is written as its formula in square brackets.", "series": [{"series": "Selective deposition: MoCl₅ [molybdenum pentachloride] on a layer of thiophene on each surface", "what_changes": "the surface"}, {"series": "Selective deposition: each precursor on a layer of thiophene on bare Mo(110)", "what_changes": "the precursor"}, {"series": "Selective deposition: MoCl₅ [molybdenum pentachloride] on a layer of each inhibitor on bare Mo(110)", "what_changes": "the inhibitor"}], "method": {"slab": "The slab was cut from the bulk crystal, with 4 atomic layers. The lowest 2 are held at the bulk's places. Its pattern was then repeated in a wider cell. Learned potentials proposed the layer's packing. For this record DFT relaxed all but the 44 held atoms of the slab's 124 (Mo₈₈C₁₆H₁₆S₄), in a periodic cell of 12.96 by 13.34 Å at 117° (1.54 nm²) that is 27.5 Å high. Those atoms and that height are the full layer's.", "dft": "Plane-wave PAW DFT, with a cutoff of 510 eV (around which the plane waves fade out), a 2×2 mesh of k-points shifted from Γ by 0.5 and 0.5 of a step, Gaussian smearing of 0.2 eV and a dipole correction. Each gas is one molecule in a box, at the same cutoff. Structures were converged on r²SCAN+rVV10's own forces, to 0.05 eV/Å, or at worst 0.1, unless a doubt says otherwise, by our optimiser, in which a learned potential only chooses the next point. Each energy is then a single point with a search for lower electronic states, magnetic ones included. The values in optB88-vdW and rev-vdW-DF2 are such single points on r²SCAN+rVV10's structures, and not those methods' own minima or saddles.", "search": "The structures were proposed by the potential PET-MAD (PET-MAD-S 1.6, learned from r²SCAN without spin), with D3(BJ) added. For binding, the whole precursor was dropped on the layer from up to 32 starts, and the lowest were briefly annealed with the layer. A reaction's own start counts as bound too, unless the potential's way in to it has a hump that would hinder it. A lower start behind such a hump is noted, or listed as a reaction if it binds by over 1.8 eV. Each search's energies count from the lowest, in DFT, of a few forms of the layer alone, among them any lower one that it had itself made. These reactions were searched, unless a note says otherwise: the sort that is fastest on the clean face and up to two others, at the roomiest places that the layer leaves, and the likeliest of a few sorts of attack on the inhibitor. For each, the precursor was lowered into the layer from up to 32 starts, held with its bonds half made, and annealed. The lowest structures were climbed to saddles, or scanned along those bonds. Where the top was low, the precursor was also drawn back out by stages, to look for a higher point on its way in. DFT then converged the best path's top and its products, but didn't follow the path between them. A saddle has a negative curvature in DFT along the reacting bonds, and may have soft unstable motions besides. Where none was reached, the top is a structure that springs held, without the springs' energy, which can lie above or below the true saddle. Where the way in has a top too, the values are for the one whose free energy at 500 K is estimated to be higher, and each rate takes whichever is higher by its own method and temperature. A second learned potential also annealed some of the best structures, and its structure is used where DFT found that clearly lower. A lower pose or path, or another reaction altogether, may exist.", "states": "All of these are r²SCAN+rVV10's, unless a key names another method. An atom's number is its place in the cell, and a bonded neighbour is any atom within about 1.3 times the sum of the covalent radii, which at a saddle can be a mere contact. Energies count from the surface before the step, with any arriving gas far away. Atoms' moments are Hirshfeld's. The dipole is the whole cell's, and is positive where its positive end is on top. The room above a site is the mean distance to the inhibitors' nearest heavy atom from points 1.5, 3 and 4.5 Å above it, each counted up to 6 Å. Positions are those of the precursor and the atoms that hold it, with the vacuum along +z.", "rates": "Rates are by transition-state theory, from each named method's energies on r²SCAN+rVV10's structures, with a value for each temperature. The spread is the range of the methods' logarithms. rev-vdW-DF2 and optB88-vdW are close kin, so their agreement shows little. Gases are ideal, with their translation, rigid rotation, symmetry number and spin. Vibrations from the clean face are r²SCAN+rVV10's harmonic ones for the same sort of state without the inhibitor, so they leave out any entropy that crowding takes. Estimated vibrations come from a rule of ours, which turns a gas's rigid motions into soft vibrations and is fitted to calculated ones, so their prefactors are only typical ones. On 919 calculated states, most of them outside that fit, it misses the free energy's thermal part by 12% on average (about 13-fold in a rate at 280 °C), and by far more with bulky ligands, so it's shifted to match a like calculated state where there is one. Every site is taken to cover 0.2 nm², to match the calculated one, to ignore its neighbours and to trap each molecule that strikes it while it's empty. Desorption follows from that by detailed balance. “At once” marks a constant over kT/h, about 10¹³ s⁻¹, where this theory fails and no spread is given. A reaction's rate is how fast an unreacted site is converted for good, if that were its only reaction. A product can fall back until its by-product leaves, or until a further step uses it up, which is assumed to take a second. Only the time that a site spends unreacted is counted, so a rate can exceed that step's. A reaction with no barrier, whose product lies below the bound molecule, is taken straight from the gas, with no wait as that molecule, so its rate is an upper limit. The rate includes the wait for a molecule, so it can't exceed the collisions, and methods that all reach that limit may still differ on the barrier. Tunnelling, other conformers and a weakly bound molecule's free gliding are left out, so the spread isn't the whole error. These are single steps on an ideal face, and not rates of growth."}, "known_errors": ["This method's transition states missed our check against measurements: r²SCAN+rVV10 put 18 of 19, mostly of small molecules on silicon and metals, lower against the gas than experiments do, and was off by 0.38 eV on average (76% of their mean size, or 3.7 decades in a rate at 250 °C), and rev-vdW-DF2 by 0.30 eV (59%). A second check judged r²SCAN+rVV10's mean errors by pass marks that we fixed beforehand. Its measurements are mostly of small molecules, and its desorptions mostly of weakly bound ones, near 200 K. The 55 free-energy barriers to desorption from metals were 22% off, mostly too high, which passes, but is no better than guessing one value for all (rev-vdW-DF2 was 30% off, mostly too low, and misses). Without Au and Ag r²SCAN+rVV10's error is 32%, which would miss. The 31 on bare oxides and graphite were 18% off, which passes (rev-vdW-DF2 was 29% off, and misses). The 20 prefactors of desorption were 1.5 decades off, mostly too high, which only just passes, but is no better than guessing one value for all. The 16 free-energy barriers to a first reaction on metals were 26% off, mostly too low, which misses (rev-vdW-DF2 was 26% off, mostly too low, and misses). The 14 free-energy barriers to a layer's decomposition on metals were 51% off, mostly too high, which misses, and is no better than guessing one value for all (rev-vdW-DF2 was 50% off, and misses). The worst was four times too high, in a perfect layer that left its fragments no free site, and 3 more layers gave no value. The 10 chances that a precursor reacts at a collision were 4.2 decades off, too high in 8, which misses, and is no better than guessing one value for all (rev-vdW-DF2 was 4.0 decades off, too high in 8, and misses). About half of those references are our estimates from the dose that saturates a face, whereas the calculation is for its best site. The 12 chances that H₂ or CH₄ reacts at a collision with a metal were 1.6 decades off, too high in 12, which passes (rev-vdW-DF2 was 1.0 decades off, too high in 10, and passes). The 43 full layers' densities were 27% off, which misses. On metals the outcome was right for 42 of 43 molecules that react on heating, and 18 of 27 that leave whole, which misses. Another 5 of its slowest cases hadn't ended. No rate was checked for a precursor of Mo, Ru or Hf, on a native oxide, or for any precursor on a layer.", "The layer is one packing in a small periodic cell, on an ideal slab, and a missing molecule repeats in every cell. A real layer has a range of gaps, and boundaries and dirt, and can spread aside to make room. A co-reactant can also change it, as by hydrolysing a silane's remaining ligands. So these numbers don't say whether a real film grows. No barrier in a layer has been checked against a measurement.", "Forty cases on layers were searched again, from another seed and with twice the effort. In r²SCAN+rVV10, 76 bound states moved by 0.06 eV on average (5% of the binding), and three were lower by 0.2 to 0.9 eV. 126 reactions' tops moved by 0.15 eV (13% of their mean distance from the gas's level): 12 were lower by 0.2 to 1.3 eV, and 14 higher by 0.2 to 1.0. So the fastest rate at 250 °C moved over a hundredfold on 17 of 75 faces. Both searches share their potentials and their rules for sites, and can miss the same path.", "Outside the rates, energies are electronic ones, extrapolated to no smearing, with no zero-point, thermal or entropy terms and no spin–orbit coupling. They hold for this slab and coverage, and the slab's size wasn't varied for this case.", "These are calculated steps on ideal slabs, and no forecast of whether or where a film grows, even where the methods agree. A rule that we built on such steps called 22 of 50 published cases of selective deposition rightly (44%), where always saying “no selectivity” gets 25."], "on_the_layer_with_one_molecule_missing": {"the_layer_alone": {"room_above_the_roomiest_site_Å": 4.2, "work_function_eV": 3.85, "dipole_e_Å": 0.85}, "binding": {"value": {"quantity": "adsorption energy of the whole precursor, which is negative where it binds", "eV": {"r²SCAN+rVV10": -4.36, "optB88-vdW": -3.68, "rev-vdW-DF2": -3.54}, "agreement": "The slab's 3 methods with dispersion agree on the sign, and span 0.82 eV, or 19% of r²SCAN+rVV10's value."}, "held_by": "bonding of its Cl to the face's Mo", "shortest_distances_Å": {"its Cl to the face's Mo": 2.52}, "height_of_its_Mo_above_the_undisturbed_layer's_highest_heavy_atom_Å": 1.5, "bader_charge_of_the_bound_molecule_e": -1.48}, "reactions": [{"sort": "scission of its Mo–Cl bond", "equation": "MoCl₅ → MoCl₄* + Cl*", "outcome": "No barrier to the change of bonds was calculated, since in the learned potential this path's top lay over 0.4 eV under the gas, and the precursor didn't stay whole at its start.", "values": [{"quantity": "reaction energy with all the products on the surface, from the layer and the gas apart", "eV": {"r²SCAN+rVV10": -7.11, "optB88-vdW": -6.52, "rev-vdW-DF2": -6.61}, "agreement": "The slab's 3 methods with dispersion agree on the sign, and span 0.59 eV, or 8% of r²SCAN+rVV10's value."}], "states": [{"state": "the products on the surface", "energy_eV": -7.11, "lengths_Å": {"Mo116–Cl117": 3.47, "Mo116–Mo82": 2.83, "Cl117–Mo83": 2.7}, "height_of_its_Mo_above_the_undisturbed_layer's_highest_heavy_atom_Å": -0.3, "bonded_neighbours_Å": {"Mo82": "Cl117 2.44, 11 Mo at 2.60 to 3.19", "Mo83": "S101 2.40, 10 Mo at 2.67 to 3.17, Cl117 2.70"}, "bader_charges_e": {"Mo82": 0.26, "Mo83": 0.31, "Mo116": 0.95, "Cl117": -0.6}, "work_function_eV": 4.46, "dipole_e_Å": 0.31}], "positions_Å": {"the products on the surface": "Mo76 -0.74 12.78 12.67; Mo77 -1.14 10.20 12.63; Mo78 -1.55 7.55 12.66; Mo80 -2.99 15.10 12.64; Mo81 -3.50 12.42 12.60; Mo82 -3.78 9.84 12.61; Mo83 -4.17 7.05 12.70; Mo87 -6.48 9.14 12.59; Mo116 -2.55 11.35 14.66; Cl117 -4.98 8.88 14.52; Cl118 -1.60 8.98 14.88; Cl119 -3.77 11.05 16.64; Cl120 -0.41 12.31 15.19; Cl121 -3.42 13.78 14.79"}}, {"sort": "the reaction of a pose as DFT relaxed it", "equation": "MoCl₅ → its products* (Mo–Cl parted)", "outcome": "A pose that the learned potential had reached from the gas, with springs keeping the precursor whole, reacted as DFT relaxed it. No barrier before that pose was searched for.", "values": [{"quantity": "reaction energy with all the products on the surface, from the layer and the gas apart", "eV": {"r²SCAN+rVV10": -7.21, "optB88-vdW": -6.63, "rev-vdW-DF2": -6.68}, "agreement": "The slab's 3 methods with dispersion agree on the sign, and span 0.58 eV, or 8% of r²SCAN+rVV10's value."}], "states": [{"state": "the products on the surface", "energy_eV": -7.21, "height_of_its_Mo_above_the_undisturbed_layer's_highest_heavy_atom_Å": -0.3, "bonded_neighbours_Å": {"Mo116": "Cl118 2.37, Cl120 2.43, Cl119 2.54, Cl117 2.64, Cl121 2.86, Mo81 2.54, Mo77 2.75, Mo82 2.81, Mo76 3.15"}, "bader_charges_e": {"Mo116": 1.0}, "work_function_eV": 4.65, "dipole_e_Å": 0.15}]}], "not_searched": ["No further reaction was searched, since in the learned potential the precursor reacts freely with the face itself."], "note_on_the_rates": "The bound precursor hardly leaves at these temperatures, so its metal is taken up however slowly it then reacts.", "rates": {"celsius": [250, 400, 550], "gas_pressure_Pa": 10, "log10_collisions_with_a_site_per_second": [4.1, 4.1, 4.0], "the_whole_molecule": {"vibrations": "estimated", "entropy_of_adsorption_J_per_mol_K_at_400_C_and_1_bar": -195, "desorption": {"log10_prefactor_per_second_at_400_C": 18.1, "arrhenius_activation_energy_eV_at_400_C": {"r²SCAN+rVV10": 4.22, "rev-vdW-DF2": 3.4, "optB88-vdW": 3.54}, "log10_rate_constant_per_second": {"r²SCAN+rVV10": [-22.7, -13.6, -7.8], "rev-vdW-DF2": [-14.8, -7.4, -2.8], "optB88-vdW": [-16.1, -8.4, -3.6], "spread": [7.9, 6.2, 5.0]}}, "log10_share_of_sites_taken_if_it_did_not_react": {"r²SCAN+rVV10": [0.0, 0.0, 0.0], "rev-vdW-DF2": [0.0, 0.0, 0.0], "optB88-vdW": [0.0, 0.0, 0.0], "spread": [0.0, 0.0, 0.0]}}, "reactions": [{"equation": "MoCl₅ → MoCl₄* + Cl*", "note": "No barrier was found on the path to its product, so its rate is an upper limit.", "vibrations": "from the clean face and estimated", "log10_chance_that_a_colliding_molecule_reacts_before_it_leaves": {"r²SCAN+rVV10": [0.0, 0.0, 0.0], "rev-vdW-DF2": [0.0, 0.0, 0.0], "optB88-vdW": [0.0, 0.0, 0.0], "spread": [0.0, 0.0, 0.0]}, "log10_rate_per_site_per_second_if_it_were_the_only_reaction": {"r²SCAN+rVV10": [4.1, 4.1, 4.0], "rev-vdW-DF2": [4.1, 4.1, 4.0], "optB88-vdW": [4.1, 4.1, 4.0], "spread": [0.0, 0.0, 0.0]}}, {"equation": "MoCl₅ → its products* (Mo–Cl parted)", "note": "No barrier was found on the path to its product, so its rate is an upper limit.", "vibrations": "estimated", "log10_rate_per_site_per_second_if_it_were_the_only_reaction": {"r²SCAN+rVV10": [4.1, 4.1, 4.0], "rev-vdW-DF2": [4.1, 4.1, 4.0], "optB88-vdW": [4.1, 4.1, 4.0], "spread": [0.0, 0.0, 0.0]}}]}}, "run_times": ["annealing of the layer with the learned potential PET-MAD and D3(BJ), 2 runs (115 to 124 atoms): 229 to 595 s each on 16 vCPUs (AMD EPYC).", "search for the precursor's poses on the layer with the learned potential PET-MAD and D3(BJ), 2 runs (121 to 130 atoms): 492 to 615 s each on 16 vCPUs (AMD EPYC).", "search for the precursor's reaction in the layer with the learned potential PET-MAD and D3(BJ), 2 runs (121 to 130 atoms): 1,672 to 2,144 s each on 16 vCPUs (AMD EPYC).", "r²SCAN+rVV10 relaxation of a molecule in the DFT code, with the learned potential PET-MAD choosing the steps (6 atoms): 102 s on 8 vCPUs (AMD EPYC).", "r²SCAN+rVV10 single point of a molecule in the DFT code, with a search for lower electronic states (6 atoms): 49 s on 8 vCPUs (AMD EPYC).", "r²SCAN+rVV10 relaxation, with the learned potential PET-MAD choosing the steps, 8 runs (121 to 130 atoms): 400 to 2,835 s each on 32 vCPUs (AMD EPYC, Intel Xeon).", "anneals by molecular dynamics, and relaxations with a learned potential, and not DFT, 4 runs (121 to 130 atoms): 53 to 175 s each on one shared H100.", "r²SCAN+rVV10 single point, with a search for lower electronic states, 6 runs (121 to 130 atoms): 344 to 538 s each on 32 vCPUs (AMD EPYC, Intel Xeon).", "r²SCAN+rVV10 relaxation, with the learned potential PET-MAD choosing the steps, 3 runs (115 to 124 atoms): 77 to 199 s each on 16 vCPUs (AMD EPYC, Intel Xeon).", "r²SCAN+rVV10 single point, with a search for lower electronic states, 2 runs (115 to 124 atoms): 999 to 1,159 s each on 16 vCPUs (AMD EPYC).", "r²SCAN+rVV10 search for a saddle in the DFT code, with the learned potential PET-MAD choosing the steps (130 atoms): 4,571 s on 32 vCPUs (Intel Xeon).", "rev-vdW-DF2 single point, with a search for lower electronic states, 4 runs (115 to 124 atoms): 413 to 1,453 s each on 16 vCPUs (AMD EPYC, Intel Xeon).", "optB88-vdW single point, with a search for lower electronic states, 4 runs (115 to 124 atoms): 524 to 1,583 s each on 16 vCPUs (AMD EPYC, Intel Xeon).", "rev-vdW-DF2 single point of a molecule in the DFT code, with a search for lower electronic states (6 atoms): 35 s on 8 vCPUs (AMD EPYC).", "optB88-vdW single point of a molecule in the DFT code, with a search for lower electronic states (6 atoms): 52 s on 8 vCPUs (AMD EPYC).", "rev-vdW-DF2 single point, with a search for lower electronic states, 4 runs (121 to 130 atoms): 221 to 253 s each on 32 vCPUs (AMD EPYC, Intel Xeon).", "optB88-vdW single point, with a search for lower electronic states, 4 runs (121 to 130 atoms): 173 to 322 s each on 32 vCPUs (AMD EPYC, Intel Xeon)."]}